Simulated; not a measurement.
{"formula": "CdZn4Se4S", "space_group": "Imm2", "property": "Seebeck coefficient against doping and temperature", "of": {"carriers": "electrons"}, "method": {"name": "Boltzmann equation at a constant relaxation time, on HSE06's bands with spin–orbit coupling, as our own script fitted them to its levels and r²SCAN's", "program": "The DFT code and BoltzTraP2 26.3.1", "known_error": "In our only tests with gaps over 1 eV in r²SCAN, on three oxides and TiCoSb, whose gaps reach 2.2 eV, it fell short of all 14 measured coefficients, typically by a third. Our checks add no k-points between the lines that a note describes, so a value can occasionally be off by several times what they show, above all where many bands cross near an edge, as in a supercell."}, "notes": ["Each mass is that of one parabolic band with as many electrons and the same conductivity or Seebeck coefficient.", "The values without an axis are for grains of all orientations side by side.", "While one sign of carrier conducts, the coefficient depends on how the relaxation time changes with energy, and not on its length. The second set of values has scattering in proportion to the density of states, which in doped crystals missed measurements by more, nearly always falling short, and sometimes had the wrong sign.", "The highest power factor is sought among the dopings of 10¹⁷ to 10²¹ per cm³ that give the coefficient the carriers' own sign, and leave the Fermi level within 0.5 eV of the gap.", "Doping only moves the Fermi level in the static crystal's bands, which is crude at 10²¹ per cm³. Phonon drag and polarons are left out, and whether the crystal can be so doped or so heated isn't calculated.", "The remaining notes are on the crystal's structure and ground state.", "The gap in r²SCAN is typically 20 to 30% too narrow, by our tests."], "caution": "Some of these results are doubtful; see the notes after them.", "values": {"net_doping_per_cm3": [1e+18, 1e+19, 1e+20, 1e+21], "seebeck_coefficient_microvolt_per_K": {"300 K": [-246, -89, -23, null], "600 K": [-335, -155, -47, null], "900 K": [-391, -203, -69, null]}, "seebeck_coefficient_with_scattering_by_density_of_states_microvolt_per_K": {"300 K": [-201, -56, -7, null], "600 K": [-283, -108, -16, null], "900 K": [-334, -149, -26, null]}, "seebeck_coefficient_by_axis_microvolt_per_K": {"a": {"300 K": [-246, -89, -23, null], "600 K": [-335, -155, -46, null], "900 K": [-390, -202, -69, null]}, "b": {"300 K": [-246, -89, -24, null], "600 K": [-336, -155, -47, null], "900 K": [-391, -203, -70, null]}, "c": {"300 K": [-246, -89, -23, null], "600 K": [-335, -155, -47, null], "900 K": [-391, -203, -69, null]}}, "conductivity_over_relaxation_time_1e18_per_ohm_m_s": {"300 K": [0.19, 1.8, 13, null], "600 K": [0.18, 1.7, 13, null], "900 K": [0.17, 1.6, 13, null]}, "conductivity_over_relaxation_time_by_axis_1e18_per_ohm_m_s": {"a": {"300 K": [0.19, 1.8, 13, null], "600 K": [0.18, 1.7, 13, null], "900 K": [0.17, 1.6, 13, null]}, "b": {"300 K": [0.19, 1.8, 13, null], "600 K": [0.18, 1.7, 13, null], "900 K": [0.17, 1.6, 13, null]}, "c": {"300 K": [0.19, 1.8, 13, null], "600 K": [0.18, 1.7, 13, null], "900 K": [0.17, 1.6, 13, null]}}, "fermi_level_above_the_conduction_band_bottom_eV": {"300 K": [0.0, 0.11, 0.45, null], "600 K": [-0.07, 0.09, 0.44, null], "900 K": [-0.16, 0.05, 0.43, null]}, "conductivity_mass_in_electron_masses": {"300 K": [0.15, 0.16, 0.21, null], "600 K": [0.16, 0.17, 0.22, null], "900 K": [0.17, 0.17, 0.22, null]}, "seebeck_mass_in_electron_masses": {"300 K": [0.14, 0.15, 0.17, null], "600 K": [0.15, 0.15, 0.17, null], "900 K": [0.15, 0.15, 0.17, null]}, "highest_power_factor_over_relaxation_time_1e10_W_per_m_K2_s": {"300 K": 1.5, "600 K": 4.1, "900 K": 7.4}, "doping_at_that_power_factor_per_cm3": {"300 K": 4e+18, "600 K": 1e+19, "900 K": 3e+19}, "seebeck_coefficient_at_that_power_factor_microvolt_per_K": {"300 K": -135, "600 K": -135, "900 K": -136}, "gap_of_these_bands_eV": 2.2}, "structure": {"cell": {"a": 4.03, "b": 20.11, "c": 5.722}, "sites": [["Cd", "2a", 0, 0, 0], ["Zn", "4d", 0, 0.203, 0.0213], ["Zn", "4d", 0, 0.4007, 0.0198], ["Se", "4d", 0, 0.105, 0.2758], ["Se", "4d", 0, 0.3016, 0.2743], ["S", "2b", 0, 0.5, 0.2309]], "relaxed_in": "r²SCAN", "starting_structure": "a calculated one from the Materials Project"}, "ground_state": {"method": "r²SCAN", "program": "dft", "energy_above_hull_meV_per_atom": 13, "magnetic_order": "none"}, "notes_on_the_results": {"notes": ["The bands are r²SCAN's, corrected by a fit to HSE06's own levels at 36 k-points. Near the edges the fit misses a point that is left out of it by about 3 meV, on average.", "The bands have a gap of 2.20 eV, against a gap of 1.66 eV in r²SCAN with spin–orbit coupling.", "Within 0.3 eV of their bottom, the conduction bands have minima at Γ (one valley).", "The sums count the calculated bands' states within 1.2 eV of the band edges, with BoltzTraP2's limit on the Fermi function's argument (fd._FD_XMAX) set to 60. For the second set, our script finds the mean squared velocity at each energy in bins of 0.005 meV, on up to eight randomly shifted k-meshes.", "BoltzTraP2 interpolated the bands from 706 k-points that symmetry leaves distinct, and misses further points near the edges by about 1 meV. The crystal's lattice planes lie up to 10.1 Å apart, so each k-point near a band edge was put on a line of 16 across the zone, at right angles to those planes. As a check, the sums were repeated with lines of half as many, and with a Fourier series that is smoother from one line to the next, each time with other random shifts. That changes the given tables of Seebeck coefficients and conductivities by 4% or less, with a coefficient's size taken as at least 86 μV/K and at most 500.", "A null Seebeck coefficient at one doping is where the Fermi level would lie over 0.5 eV beyond the gap, which wasn't calculated."]}, "run_times": {"this_property": ["r²SCAN+SOC single point with band energies, 11 runs (10 atoms, 40 k-points): from 15 s (bands at 6 k-points) to 2.1 min (bands at 104 k-points) on 16 vCPUs, summing to 13 min.", "Gaussian-process model of a hybrid's correction to the bands, 3 runs: 2 s each on 4 vCPUs (Intel Xeon), summing to 6 s.", "HSE06+SOC single point with band energies, 2 runs (10 atoms, 15 k-points, light settings): 3.6 min (bands at 12 k-points) and 9.7 min (bands at 18 k-points) on 16 vCPUs (AMD EPYC).", "BoltzTraP2, band interpolation and Boltzmann transport, 3 runs (10 atoms, 14 bands): from 32 s (448 irreducible k-points) to 47 s (706 irreducible k-points) on 4 vCPUs (AMD EPYC), summing to 1.9 min.", "BoltzTraP2, band interpolation and search for valleys (10 atoms, 14 bands, 191 irreducible k-points): 11 s on 4 vCPUs (AMD EPYC).", "Together these used 7.1 vCPU-hours."]}}